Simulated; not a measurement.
{"property": "core-level binding energies and their shifts (XPS)", "surface": "β-Si₃N₄(0001) with 6.0 NH₂ and 6.0 NH per nm²", "species": "What this step leaves on the surface.", "step": "First ligand exchange, on β-Si₃N₄(0001) with 6.0 NH₂ and 6.0 NH per nm²: Ti(OiPr)₄ binds at N–H and loses OiPr as iPrOH", "equation": "N–H* + Ti(OiPr)₄ → N–Ti(OiPr)₃* + iPrOH", "notation": "A star marks what is bound to the surface. OiPr is isopropoxo.", "molecules": ["Ti(OiPr)₄, tetraisopropoxotitanium (TTIP)", "iPrOH, isopropanol"], "structure_from": "r²SCAN+rVV10 in our DFT code relaxed it, after a search with a learned potential. In that functional the step's energy is -0.07 eV, where a negative one is downhill. That doesn't show that the step occurs, and the product may have lower forms.", "series": ["Core levels after a step on several surfaces: Ti(OiPr)₄ binds at X–H and loses OiPr as iPrOH, changing the surface", "Core levels after a step on β-Si₃N₄(0001) with 6.0 NH₂ and 6.0 NH per nm²: TiL₄ binds at N–H and loses L as HL, changing the ligand L", "Core levels after a step on β-Si₃N₄(0001) with 6.0 NH₂ and 6.0 NH per nm²: Ti(OiPr)₄ loses one OiPr after another, the first as it arrives from the gas, changing the number of ligands already lost"], "slab": "The slab was cut from the bulk crystal, with five atomic planes. Its lowest layers are held at the bulk's places, and their cut bonds are capped with H. Its top was annealed with the learned potential PET-MAD-S 1.6, and r²SCAN+rVV10 then chose among several forms. Here its cell has 45 Si, 69 N, 65 H, Ti, 9 C and 3 O in all, on 1.50 nm², which makes 0.67 of the added species per nm². The crystal's own narrow channels run straight through the slab, to its held back.", "definition": "A binding energy is the energy that takes one electron out of that atom's core shell, with the other electrons relaxed and the nuclei held, as in the main line of an X-ray photoelectron spectrum (XPS). It counts from the clean face's vacuum level, with the substrate's own lines held where they are on the clean face, as spectra are aligned in practice. A measured spectrum counts from the sample's Fermi level, and so lies several eV lower, so it's the distances between the lines here, the substrate's included, that compare with one. A shift is this line less the other, so that a positive one is a higher binding energy. Its initial-state part is the change in the depth of the shell's Kohn–Sham level without a hole, and its final-state part is the rest, which is negative where the hole is better screened. Satellites, multiplets and vibrations are left out.", "method": "Plane-wave PAW DFT in VASP 6.6.1, in r²SCAN, HSE06 and PBEsol, all on that one structure, with a cutoff of 450 eV, real-space projectors, Gaussian smearing of 0.05 eV, the Γ point, and the Coulomb kernel cut off across the vacuum. The PAW files are Si_GW, N_GW, H, Ti_sv, C and O. Each energy is the difference of two self-consistent total energies, with and without the hole (ΔSCF). The hole is spherical and has no spin, and the rest of the core is frozen. The runs have no spin. The electron leaves the slab. Our own classical correction turns the thin slab, with a hole in every cell, into a thick solid with one hole. It treats the hole as a charge in a layered dielectric (after Komsa and Pasquarello, Phys. Rev. Lett. 110, 095505, 2013), whose permittivity is the slab's own answer to a field in r²SCAN. With a hole the bands' fillings are held, with few or no empty bands, so VASP's warnings of too few bands and of their order are expected. The energy is minimised until a step gains under 3 meV, or for at most 16 steps (twice, if those still gain over 30), in PBEsol from the ground state's orbitals, and then in each other functional from the last one's. That aims at the state which grows out of the ground state, though where the hole pulls an empty level down, electrons can drift into it. Charges are Bader's, from critic2, and count the hole's own. They're only a rough guide to a shift, since a hole makes its atom's basin swell, and the border between two atoms of one element moves easily. So a species' gain of Bader electrons overstates what the hole draws from the slab, most of all where its atom is bonded to the surface. A bond here is a distance within about 0.4 Å of the sum of two covalent radii.", "scale": "The calculation gives only differences, so each functional is made to match one measured line of each element, which no shift depends on: Ti 2p3/2 at 453.8 eV from the Fermi level in titanium (as given by the X-Ray Data Booklet), with HSE06 made to match r²SCAN on TiCl4 gas instead; O 1s at 539.9 eV in H2O gas (as given by Ozaki et al., 2016); C 1s at 290.84 eV in CH4 gas (as given by Wang and Chong, 2025); N 1s at 405.52 eV in NH3 gas (as given by Jana and Herbert, 2023); Si 2p3/2 at 107.1 eV in SiH4 gas (our estimate from the 107.3 eV that Ozaki et al., 2016 give for Si 2p, which we take for the doublet's centre). ", "known_errors": "Our lab check was on OH, water and small molecules on oxides, half of them on TiO₂. r²SCAN missed 14 measured shifts between two lines of one element in one sample by 0.30 eV on average, or 11% of their mean size (HSE06 by 0.31 eV and PBEsol by 0.29 eV), and by 1.1 at most, and had the right sign in 14 of the 14 of 0.2 eV or more. It missed 4 distances between lines of unlike elements by 0.34 eV on average, or 0.16% (HSE06 by 0.26 eV and PBEsol by 0.53 eV), and by 0.5 at most. That met our own marks. It had no case like this one, with such a species on this sort of substrate, so these values' errors may be larger. A transition metal's own line in a compound is less sure: r²SCAN missed 6 measured shifts of Ti, Cr, Fe and Co between gases by 0.45 eV on average, or 18% (HSE06 by 0.30 eV). The scale of Ti is set in a metallic crystal, and carries over to other materials less well. On such scales r²SCAN's binding energies of gases were off from measurements by -0.1 to +0.1 eV for Sn, -1.2 to -0.3 eV for Ti, -1.1 to -0.3 eV for Cr, +0.3 to +0.4 eV for Fe and +0.2 to +0.9 eV for Co (at most 0.3%), and no other element was tested. A distance between such a line and another element's has that error too, and shifts between like compounds should be surer. On the molecules by which we chose the PAW files, r²SCAN's shifts differed on average from those of all-electron PySCF, whose whole core relaxes, by 0.09 eV for Ti (3%; 3 molecules; 0.10 eV in the final-state part alone), 0.03 eV for O (2%; 8 molecules; 0.05 eV in the final-state part alone), 0.05 eV for C (1%; 10 molecules; 0.03 eV in the final-state part alone), 0.04 eV for N (1%; 8 molecules; 0.02 eV in the final-state part alone) and 0.18 eV for Si (7%; 6 molecules; 0.11 eV in the final-state part alone). In tests on a few insulators and semiconductors, a line moved by 0.03 eV on average and 0.16 at most with the holes twice as far apart, at the same coverage (21 holes, in PBEsol); by 0.03 eV on average and 0.10 at most with a thicker slab (9 holes, in PBEsol); by 0.01 eV on average and 0.08 at most with a finer k-mesh (15 holes, in PBEsol); by 0.03 eV on average and 0.13 at most with a cutoff of 600 eV and exact projectors (9 holes, in r²SCAN). Between our thin slabs of one compound, the distance of the substrate's own lines from each other varies by up to about 0.4 eV (0.7 in SrTiO₃). No shift of a surface species from a free molecule was checked against measurements, and such a one also has the error of the face's vacuum level. The lines are for this coverage, and include the field of the species in the other cells. In three PBEsol tests outside metals, a quarter of the coverage moved a line by 0.14 to 0.37 eV, or 14 to 27% of the species' change to the vacuum level. A line also depends on its structure: bonds 0.02 Å shorter moved one molecule's Hf 4f by 0.22 eV.", "substrate": {"about": "Its own lines are of a hole on one atom near the clean slab's middle, which is only 4 Å under its outermost atoms, moved by their initial-state shifts to the mean of that element's atoms there.", "binding_energy_eV": {"Si 2p3/2": {"r²SCAN": 104.67, "HSE06": 104.68, "PBEsol": 104.55}, "N 1s": {"r²SCAN": 400.42, "HSE06": 400.44, "PBEsol": 400.55}}, "standard_deviation_of_those_atoms'_levels_in_r²SCAN_eV": {"Si": 0.05, "N": 0.1}, "electronic_permittivity_in_the_slab's_middle_in_r²SCAN": 4.1, "change_of_the_vacuum_level_from_the_clean_face's_in_r²SCAN_eV": 0.08}, "lines": [{"line": "Ti 2p3/2", "atom": "Ti1", "which_is": "Ti in C9H21O3Ti, bonded to 3 O, and to N of the surface", "atoms_like_it_with_itself": 1, "bond_lengths_ang": {"O": [1.8, 1.81, 1.83], "surface N": [1.89]}, "height_over_the_clean_face's_outermost_heavy_atom_ang": 1.8, "rerun": "So r²SCAN and HSE06 were run again from r²SCAN's own ground state, which stops sooner, with less of that transfer, and those are the values here. Where a transfer is real, the first value may be the better one. PBEsol's correction for the images takes the new dipole too. At first r²SCAN gave 460.79 eV.", "doubt": "Its energy was slow to settle, probably as electrons drifted into a level that the hole pulls down. So every functional's value may include some or all of that transfer, and a measured line may be split, or lie higher. ", "binding_energy_eV": {"r²SCAN": 460.91, "HSE06": 461.06, "PBEsol": 460.56}, "shifts": [{"from": "free Ti(OiPr)4's Ti bonded to 4 O", "eV": {"r²SCAN": -1.39, "HSE06": -1.42, "PBEsol": -1.42}, "initial-state_part_in_r²SCAN_eV": -0.3, "final-state_part_in_r²SCAN_eV": -1.09}], "in_r²SCAN": {"bader_charge_without_and_with_the_hole_e": [2.19, 1.95], "species'_gain_of_bader_electrons_with_the_hole": 0.48, "correction_for_the_hole's_images_already_included_eV": 2.36}}, {"line": "O 1s", "atom": "O2", "which_is": "O in C9H21O3Ti, bonded to C and Ti", "atoms_like_it_with_itself": 3, "bond_lengths_ang": {"C": [1.41], "Ti": [1.8]}, "height_over_the_clean_face's_outermost_heavy_atom_ang": 2.9, "binding_energy_eV": {"r²SCAN": 535.42, "HSE06": 535.42, "PBEsol": 535.51}, "shifts": [{"from": "free Ti(OiPr)4's O bonded to C and Ti", "eV": {"r²SCAN": -0.9, "HSE06": -0.91, "PBEsol": -0.92}, "initial-state_part_in_r²SCAN_eV": -0.09, "final-state_part_in_r²SCAN_eV": -0.81}], "in_r²SCAN": {"bader_charge_without_and_with_the_hole_e": [-1.16, -0.7], "species'_gain_of_bader_electrons_with_the_hole": 0.19, "range_of_the_like_atoms'_initial-state_shifts_from_this_one_eV": [-0.12, 0.01], "correction_for_the_hole's_images_already_included_eV": 2.48}}, {"line": "C 1s", "atom": "C3", "which_is": "C in C9H21O3Ti, bonded to H, O and 2 C", "atoms_like_it_with_itself": 3, "bond_lengths_ang": {"H": [1.1], "O": [1.41], "C": [1.52, 1.52]}, "height_over_the_clean_face's_outermost_heavy_atom_ang": 2.9, "binding_energy_eV": {"r²SCAN": 290.79, "HSE06": 290.86, "PBEsol": 290.79}, "shifts": [{"from": "free Ti(OiPr)4's C bonded to H, O and 2 C", "eV": {"r²SCAN": -0.96, "HSE06": -0.96, "PBEsol": -0.99}, "initial-state_part_in_r²SCAN_eV": -0.13, "final-state_part_in_r²SCAN_eV": -0.83}], "in_r²SCAN": {"bader_charge_without_and_with_the_hole_e": [0.56, -0.55], "species'_gain_of_bader_electrons_with_the_hole": 0.13, "range_of_the_like_atoms'_initial-state_shifts_from_this_one_eV": [-0.16, 0.02], "correction_for_the_hole's_images_already_included_eV": 2.51}}, {"line": "C 1s", "atom": "C4", "which_is": "C in C9H21O3Ti, bonded to 3 H and C", "atoms_like_it_with_itself": 6, "bond_lengths_ang": {"H": [1.09, 1.09, 1.09], "C": [1.52]}, "height_over_the_clean_face's_outermost_heavy_atom_ang": 3.0, "binding_energy_eV": {"r²SCAN": 289.2, "HSE06": 289.22, "PBEsol": 289.18}, "shifts": [{"from": "free Ti(OiPr)4's C bonded to 3 H and C", "eV": {"r²SCAN": -0.95, "HSE06": -0.95, "PBEsol": -0.99}, "initial-state_part_in_r²SCAN_eV": -0.13, "final-state_part_in_r²SCAN_eV": -0.82}], "in_r²SCAN": {"bader_charge_without_and_with_the_hole_e": [-0.01, -1.11], "species'_gain_of_bader_electrons_with_the_hole": 0.11, "range_of_the_like_atoms'_initial-state_shifts_from_this_one_eV": [-0.05, 0.02], "correction_for_the_hole's_images_already_included_eV": 2.52}}, {"line": "N 1s", "atom": "N5", "which_is": "surface N bonded to H and Si, and to Ti of the species", "atoms_like_it_with_itself": 1, "bond_lengths_ang": {"H": [1.03], "Si": [1.73], "species Ti": [1.89]}, "hydrogen_bonds": ["donated to N, 2.05 Å from the H"], "height_over_the_clean_face's_outermost_heavy_atom_ang": 0.1, "binding_energy_eV": {"r²SCAN": 400.79, "HSE06": 400.86, "PBEsol": 400.89}, "shifts": [{"from": "the substrate's own line", "eV": {"r²SCAN": 0.37, "HSE06": 0.43, "PBEsol": 0.33}, "initial-state_part_in_r²SCAN_eV": 0.46, "final-state_part_in_r²SCAN_eV": -0.09}], "in_r²SCAN": {"bader_charge_without_and_with_the_hole_e": [-1.73, -1.45], "correction_for_the_hole's_images_already_included_eV": 2.26}}], "agreement_of_the_functionals": {"shifts_whose_sign_they_agree_on": 5, "shifts_whose_sign_they_disagree_on": 0, "their_mean_span": "0.04 eV, or 5% of the shifts' mean size"}, "clean_face's_top_atoms'_binding_energies_in_r²SCAN_eV": ["N bonded to 2 H and Si, 0.0 Å deep: 402.16", "N bonded to H and 2 Si, 1.5 Å deep: 400.95", "N bonded to 3 Si, 1.2 Å deep: 400.59", "N bonded to 3 Si, 2.9 Å deep: 400.64"], "structure": {"about": "In Å, with z along the outward normal. The atoms with lines are numbered, and the rest of the species and the slab's nearest atoms follow.", "cell_ang": [[13.158, 0.0, 0.0], [-6.579, 11.395, 0.0], [0.0, 0.0, 24.0]], "atoms": ["Ti1 0.00 0.00 0.00", "O2 -1.24 -0.79 1.04", "C3 -2.48 -1.47 1.03", "C4 1.44 -2.97 1.15", "N5 -0.37 -0.52 -1.78", "C 1.48 2.45 2.06", "C 0.10 2.63 1.45", "C -0.15 4.08 1.06", "O -0.03 1.81 0.29", "H 1.66 1.40 2.31", "H 2.25 2.76 1.35", "H 1.58 3.05 2.96", "H -0.66 2.32 2.18", "H -1.16 4.21 0.66", "H -0.05 4.73 1.94", "H 0.57 4.41 0.31", "C -3.57 -0.50 1.43", "C -2.40 -2.67 1.97", "H -3.61 0.34 0.74", "H -4.55 -0.99 1.44", "H -3.38 -0.11 2.44", "H -2.67 -1.83 0.01", "H -2.21 -2.33 2.99", "H -1.59 -3.34 1.67", "H -3.34 -3.23 1.95", "C 2.34 -1.87 0.63", "C 3.52 -1.61 1.55", "O 1.61 -0.67 0.49", "H 2.00 -3.90 1.28", "H 0.62 -3.16 0.45", "H 1.00 -2.68 2.11", "H 2.71 -2.15 -0.37", "H 4.17 -2.49 1.60", "H 4.10 -0.76 1.20", "H 3.17 -1.38 2.56", "H -0.49 -1.54 -1.90", "Si -0.81 0.31 -3.23", "H 1.48 2.68 -1.00", "H -1.67 2.82 -1.01", "H 4.90 -0.89 -0.99", "H -3.61 -0.55 -1.72", "H 1.89 -0.09 -2.60", "H 1.58 -4.92 -0.98", "H -5.02 -1.07 -0.98", "H -2.87 -3.67 -1.70", "H 3.74 -2.61 -2.64", "H 2.99 -4.40 -1.70", "N 4.39 -0.63 -1.82", "N -0.14 1.89 -3.10", "H 3.75 0.13 -1.63", "N -2.50 0.51 -3.32", "H -2.83 3.87 -1.62", "H -0.55 6.11 -1.68", "N -4.59 -0.77 -1.84", "N -2.18 3.13 -1.82", "H 0.64 -3.10 -2.66", "N -0.39 -0.54 -4.69", "N -0.15 -2.99 -3.30", "N 1.98 3.00 -1.82"]}, "run_times": ["the ground state of a slab in VASP, in PBEsol and then r²SCAN and then HSE06, with its answer to a field (192 atoms): 2,028 s on 16 vCPUs (AMD EPYC).", "a core hole of a slab in VASP, in PBEsol and then r²SCAN and then HSE06, 5 runs (192 atoms): 1,162 to 1,938 s each on 16 vCPUs (AMD EPYC).", "a core hole of a slab in VASP, in r²SCAN and then HSE06 (192 atoms): 1,246 s on 16 vCPUs (AMD EPYC)."]}